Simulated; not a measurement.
{"formula": "C10H10B2N4", "space_group": "P2_1/m", "property": "relaxed structure and formation energy", "method": {"name": "r²SCAN+rVV10", "program": "dft", "known_error": "On molecular and organic crystals with hydrogen in our tests, none with a Hubbard U, it put 14 formation energies 0.1 eV per atom below their measured enthalpies, and made volumes 5% too small, on average. Its competing phases and elements may have used any of our builds. Put on one zero, their energies agreed within 0.13 meV per atom in nine of ten, but about one magnetic run in fifty ended in another state."}, "notes": ["The hull is built from a list of measured and predicted phases of these elements, in the same method. Most of those were relaxed by a learned potential and then loosely by DFT, which in a few left the potential's cell as it was.", "The formation energy leaves out zero-point energy, which matters with so much hydrogen.", "The cohesive energy is relative to free atoms, and not to free molecules.", "An organic compound can lie far above the hull and still keep, since its bonds change only over high barriers.", "The groups are judged by their atoms' distances, and leave out bonds to metals.", "A label such as C1 counts that element's sites, in the structure's order.", "The formation energy is relative to graphite, H₂ molecules, α-rhombohedral B and N₂ molecules.", "Our list of phases has no other structure of this formula, so none was compared.", "In a crystal of molecules, the gap in r²SCAN+rVV10 was typically 35 to 45% narrower than by G₀W₀ in our tests."], "structure": {"cell": {"a": 4.062, "b": 15.63, "c": 8.115, "beta": 93.68}, "sites": [["C", "4f", 0.0596, 0.1066, 0.2341], ["C", "4f", 0.1712, 0.0351, 0.2438], ["C", "4f", 0.3096, 0.5474, 0.2551], ["C", "4f", 0.3653, 0.5979, 0.3968], ["C", "4f", 0.4228, 0.5972, 0.1269], ["H", "2e", 0.0225, 0.25, 0.8774], ["H", "2e", 0.0816, 0.25, 0.5244], ["H", "2e", 0.4175, 0.25, 0.0411], ["H", "2e", 0.51, 0.25, 0.4116], ["H", "4f", 0.0397, 0.6695, 0.7736], ["H", "4f", 0.3104, 0.5856, 0.5228], ["H", "4f", 0.4228, 0.5845, -0.0036], ["B", "2e", 0.3188, 0.25, 0.8978], ["B", "2e", 0.3794, 0.25, 0.5405], ["N", "4f", 0.5037, 0.6712, 0.3543], ["N", "4f", 0.4615, 0.1708, 0.8106]], "relaxed_in": "r²SCAN+rVV10", "before_relaxation": {"source": "a measured one from the Crystallography Open Database", "space_group": "P2_1/m", "cell": {"a": 4.237, "b": 15.905, "c": 8.414, "beta": 92.02}, "sites": [["C", "4f", 0.0779, 0.1037, 0.241], ["C", "4f", 0.1757, 0.0344, 0.2463], ["C", "4f", 0.304, 0.5493, 0.2528], ["C", "4f", 0.3637, 0.5988, 0.3872], ["C", "4f", 0.3995, 0.5984, 0.1265], ["H", "2e", 0.097, 0.25, 0.892], ["H", "2e", 0.139, 0.25, 0.546], ["H", "2e", 0.447, 0.25, 0.03], ["H", "2e", 0.527, 0.25, 0.437], ["H", "4f", 0.004, 0.6593, 0.761], ["H", "4f", 0.326, 0.5885, 0.497], ["H", "4f", 0.387, 0.5872, 0.013], ["B", "2e", 0.3545, 0.25, 0.9066], ["B", "2e", 0.3967, 0.25, 0.5559], ["N", "4f", 0.4879, 0.672, 0.3438], ["N", "4f", 0.4903, 0.1718, 0.8178]]}}, "values": {"formation_energy_eV_per_atom": 0.116, "energy_above_hull_meV_per_atom": 495, "cohesive_energy_eV_per_atom": 4.97, "band_gap_eV": 4.33, "gap_is_direct": false, "least_direct_gap_eV": 4.36, "density_g_per_cm3": 1.34, "volume_Å3_per_atom": 9.89, "magnetic_order": "none", "covalent_groups_of_non_metals_per_formula_unit": {"C10H10B2N4": 1}, "dimensions_of_bonding": 0, "is_polar": false, "nearest_neighbours_Å": {"C–H": 1.06, "H–B": 1.2, "C–C": 1.21, "C–N": 1.33}, "neighbours": {"C1": "1 H at 1.06 Å and 1 C at 1.21 Å", "C2": "2 C at 1.21 and 1.41 Å (178° apart)", "C3": "3 C (2 at 1.40 and 1 at 1.41 Å)", "C4 and C5": "1 H at 1.08 Å, 1 N at 1.33 Å and 1 C at 1.40 Å (N–C–C 109°)", "H1, H2, H3 and H4": "1 B at 1.20 to 1.21 Å", "H5, H6 and H7": "1 C at 1.06 to 1.08 Å", "B1 and B2": "2 H at 1.20 to 1.21 Å (114° apart) and 2 N at 1.56 Å (N–B–N 105°)", "N1 and N2": "1 C at 1.33 Å, 1 N at 1.35 Å (C–N–N 109°) and 1 B at 1.56 Å"}, "lowest_mixture_of_other_formulas": [{"formula": "C", "share_of_atoms": 0.346}, {"formula": "NH3", "space_group": "P2_13", "share_of_atoms": 0.308, "formation_energy_eV_per_atom": -0.365, "structure_is_from": "the Materials Project"}, {"formula": "CH4", "space_group": "I-43m", "share_of_atoms": 0.192, "formation_energy_eV_per_atom": -0.258, "structure_is_from": "the Materials Project"}, {"formula": "BN", "space_group": "P6_3/mmc", "share_of_atoms": 0.154, "formation_energy_eV_per_atom": -1.409, "structure_is_from": "the Materials Project"}], "energy_above_that_mixture_meV_per_atom": 495}, "measured": ["Measured at 295 K: a = 4.237 Å, b = 15.905 Å, c = 8.414 Å and β = 92.02° (Cavero et al., Crystal Growth & Design, 2008; COD 4503095). The relaxed volume is 9.3% smaller. In the measured cell, the relaxed fractional coordinates put every atom but H within 0.17 Å of its measured place, and every H within 0.34 Å. A measured place of H is often rough, above all where it was found with X-rays, which hardly see H and put it too near the atom that it is bonded to. One C atom's nearest C in the measured crystal lies at 1.18 Å, and in the relaxed one those two lie 1.21 Å apart. Either the calculation or the measurement may be at fault, since published coordinates are often much less sure than the cell."], "notes_on_the_results": {"notes": ["DFT reaches this structure both by itself and after a learned potential has taken the relaxation's first steps. No distortion of lower symmetry was looked for, except any that an order of spins or orbitals brings, so the crystal may be unstable against one.", "Its volume ends 9% smaller than in the measured structure from which it began. The calculation leaves out thermal and zero-point expansion.", "The strongest bonds, judged by their lengths, form separate C₁₀H₁₀B₂N₄ groups, and the shortest contact between those is H–H at 2.44 Å. Between atoms other than H it is C–C at 3.42 Å.", "No moments survive from a start with parallel spins.", "The band gap is indirect, from the zone-boundary point k = (0.5, 0, −0.5) to Γ. The least direct gap lies at a point near k = (0.48, 0, −0.33). Here k is in the reciprocal axes of the conventional cell."]}, "run_times": {"relaxation_and_ground_state": ["The learned potential PET-MAD, first guess at the structure, which DFT may not use (52 atoms): 34 s on 4 vCPUs (AMD EPYC).", "r²SCAN+rVV10 single point, 2 runs (52 atoms, 16 k-points, spin-polarised): 12 to 16 s each on 16 vCPUs (AMD EPYC).", "r²SCAN+rVV10 relaxation, 4 runs (52 atoms): from 12 s (16 k-points, 2 steps) to 28 s (16 k-points, 12 steps) on 16 vCPUs (AMD EPYC), summing to 78 s.", "r²SCAN+rVV10 single point with band energies, 4 runs (52 atoms, 16 k-points): from 7 s (bands at 10 k-points) to 17 s (bands at 59 k-points) on 16 vCPUs (AMD EPYC), summing to 52 s.", "Together these used 44 vCPU-minutes."]}}